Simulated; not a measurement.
{"series": "Cu adatoms on Mo(110), with a pseudomorphic cap beneath them", "what_changes": "the cap", "about": "These values are gathered from the members' own records, and the series may have further members that aren't given here. A pair of members is compared in the methods that have both. The methods disagree on it if two put it in opposite orders, each by more than any stated margin, and it's otherwise too close to tell if one is within that margin. Signs are counted likewise. A percentage is null where the mean size is within the margin. Agreement between methods doesn't show that they're right.", "quantities": [{"quantity": "barrier for hopping, in the easiest direction, in eV", "methods_and_checks": [{"for": ["none"], "about": "Plane-wave PAW in the DFT code. Sites and paths were searched on a learned potential that was corrected to each member's first method, and were converged in every semilocal one, while any hybrid's values are single points. A barrier for hopping is the highest saddle on the lowest route that was found from the adatom's lowest site to a copy of it, less that site's energy. On flat faces, mostly of metals, r²SCAN+rVV10's barriers have a median error of 26% against 87 measurements, which misses our mark of 20%."}, {"for": ["1 Cu layer", "1 Nb layer", "2 Nb layers", "1 Ru layer", "1 Pd layer", "2 Pd layers", "1 Ag layer", "1 Ta layer", "2 Ta layers", "1 W layer", "2 W layers"], "about": "Plane-wave PAW in the DFT code. Sites and paths were searched on a learned potential that was corrected to each member's first method, and were converged in every semilocal one, while any hybrid's values are single points. A barrier for hopping is the highest saddle on the lowest route that was found from the adatom's lowest site to a copy of it, less that site's energy. On flat faces, mostly of metals, r²SCAN+rVV10's barriers have a median error of 26% against 87 measurements, which misses our mark of 20%. No strained, capped, alloyed or partly covered metal was among them."}], "members": [{"member": "none", "r²SCAN+rVV10": 0.264, "PBEsol": 0.268, "RPBE": 0.207}, {"member": "1 Cu layer", "note": "Its own record lists a doubt.", "r²SCAN+rVV10": 0.451, "PBEsol": 0.428, "RPBE": 0.25}, {"member": "1 Nb layer", "r²SCAN+rVV10": 0.251, "PBEsol": 0.264, "RPBE": 0.217}, {"member": "2 Nb layers", "r²SCAN+rVV10": 0.243, "PBEsol": 0.257, "RPBE": 0.214}, {"member": "1 Ru layer", "note": "Its own record lists a doubt.", "r²SCAN+rVV10": 0.614, "PBEsol": 0.591}, {"member": "1 Pd layer", "r²SCAN+rVV10": 0.319, "PBEsol": 0.329, "RPBE": 0.231}, {"member": "2 Pd layers", "note": "Its own record lists a doubt.", "r²SCAN+rVV10": 0.488, "PBEsol": 0.54, "RPBE": 0.417}, {"member": "1 Ag layer", "note": "Its own record lists a doubt.", "r²SCAN+rVV10": 0.284, "PBEsol": 0.308, "RPBE": 0.216}, {"member": "1 Ta layer", "r²SCAN+rVV10": 0.287, "PBEsol": 0.298, "RPBE": 0.245}, {"member": "2 Ta layers", "r²SCAN+rVV10": 0.298, "PBEsol": 0.307, "RPBE": 0.256}, {"member": "1 W layer", "r²SCAN+rVV10": 0.341, "PBEsol": 0.336, "RPBE": 0.27}, {"member": "2 W layers", "r²SCAN+rVV10": 0.321, "PBEsol": 0.318, "RPBE": 0.251}], "agreement": {"margin": 0.02, "all methods": {"on_each_member's_sign": {"agree": 12, "disagree": 0}, "on_each_pair's_order": {"agree": 40, "disagree": 1, "too_close_to_tell": 25}}, "PBEsol against r²SCAN+rVV10": {"on_each_member's_sign": {"agree": 12, "disagree": 0}, "on_each_pair's_order": {"agree": 53, "disagree": 0, "too_close_to_tell": 13}, "mean_difference": 0.00692, "mean_absolute_difference_as_percent_of_the_mean_size": 4.6, "mean_absolute_difference_in_changes_between_members_as_percent_of_their_mean_size": 18.7}, "RPBE against r²SCAN+rVV10": {"on_each_member's_sign": {"agree": 11, "disagree": 0}, "on_each_pair's_order": {"agree": 31, "disagree": 1, "too_close_to_tell": 23}, "mean_difference": -0.0703, "mean_absolute_difference_as_percent_of_the_mean_size": 21.8, "mean_absolute_difference_in_changes_between_members_as_percent_of_their_mean_size": 52.2}}}, {"quantity": "adsorption energy, in eV", "methods_and_checks": ["Plane-wave PAW in the DFT code. Sites and paths were searched on a learned potential that was corrected to each member's first method, and were converged in every semilocal one, while any hybrid's values are single points. An adsorption energy is from the clean slab and the free atom, and is negative where the atom binds. Against 26 measured adsorption energies of metal atoms, nearly all on metals, r²SCAN+rVV10's median error is 26% (0.53 eV; always guessing the measured median gives 15%), and it binds too strongly in 21. That misses our mark of 10%."], "members": [{"member": "none", "r²SCAN+rVV10": -3.744, "PBEsol": -3.727, "RPBE": -2.93}, {"member": "1 Cu layer", "note": "Its own record lists a doubt.", "r²SCAN+rVV10": -3.546, "PBEsol": -3.473, "RPBE": -2.485}, {"member": "2 Cu layers", "note": "Its own record lists a doubt.", "r²SCAN+rVV10": -3.859, "PBEsol": -3.753, "RPBE": -2.486}, {"member": "1 Nb layer", "r²SCAN+rVV10": -3.812, "PBEsol": -3.781, "RPBE": -3.047}, {"member": "2 Nb layers", "r²SCAN+rVV10": -3.786, "PBEsol": -3.738, "RPBE": -3.008}, {"member": "1 Ru layer", "note": "Its own record lists a doubt.", "r²SCAN+rVV10": -3.658, "PBEsol": -3.65, "RPBE": -2.724}, {"member": "1 Pd layer", "r²SCAN+rVV10": -3.157, "PBEsol": -3.152, "RPBE": -2.27}, {"member": "2 Pd layers", "note": "Its own record lists a doubt.", "r²SCAN+rVV10": -3.579, "PBEsol": -3.592, "RPBE": -2.647}, {"member": "1 Ag layer", "note": "Its own record lists a doubt.", "r²SCAN+rVV10": -3.013, "PBEsol": -2.987, "RPBE": -2.159}, {"member": "2 Ag layers", "note": "Its own record lists a doubt. In RPBE its slab has a lower, reconstructed top layer, from which any adsorption energy counts.", "r²SCAN+rVV10": -3.014, "PBEsol": -3.031, "RPBE": -2.104}, {"member": "1 Ta layer", "r²SCAN+rVV10": -4.017, "PBEsol": -3.968, "RPBE": -3.194}, {"member": "2 Ta layers", "r²SCAN+rVV10": -4.114, "PBEsol": -4.015, "RPBE": -3.284}, {"member": "1 W layer", "r²SCAN+rVV10": -3.977, "PBEsol": -3.914, "RPBE": -3.12}, {"member": "2 W layers", "r²SCAN+rVV10": -3.874, "PBEsol": -3.82, "RPBE": -3.027}], "agreement": {"margin": 0.02, "all methods": {"on_each_member's_sign": {"agree": 14, "disagree": 0}, "on_each_pair's_order": {"agree": 80, "disagree": 6, "too_close_to_tell": 5}}, "PBEsol against r²SCAN+rVV10": {"on_each_member's_sign": {"agree": 14, "disagree": 0}, "on_each_pair's_order": {"agree": 86, "disagree": 1, "too_close_to_tell": 4}, "mean_difference": 0.0392, "mean_absolute_difference_as_percent_of_the_mean_size": 1.2, "mean_absolute_difference_in_changes_between_members_as_percent_of_their_mean_size": 11.1}, "RPBE against r²SCAN+rVV10": {"on_each_member's_sign": {"agree": 14, "disagree": 0}, "on_each_pair's_order": {"agree": 81, "disagree": 5, "too_close_to_tell": 5}, "mean_difference": 0.905, "mean_absolute_difference_as_percent_of_the_mean_size": 24.8, "mean_absolute_difference_in_changes_between_members_as_percent_of_their_mean_size": 36.2}}}, {"quantity": "barrier for exchange with a surface atom, in eV", "methods_and_checks": ["Plane-wave PAW in the DFT code. Sites and paths were searched on a learned potential that was corrected to each member's first method, and were converged in every semilocal one, while any hybrid's values are single points. In an exchange the adatom takes a surface atom's place, and that atom becomes the adatom. On flat faces, mostly of metals, r²SCAN+rVV10's barriers have a median error of 26% against 87 measurements, which misses our mark of 20%. No strained, capped, alloyed or partly covered metal was among them."], "members": [{"member": "1 Cu layer", "note": "Its own record lists a doubt.", "r²SCAN+rVV10": 0.117, "PBEsol": 0.139, "RPBE": 0.281}, {"member": "1 Ru layer", "note": "Its own record lists a doubt.", "RPBE": 0.953}, {"member": "2 Pd layers", "note": "Its own record lists a doubt.", "r²SCAN+rVV10": 0.815, "PBEsol": 0.935, "RPBE": 0.982}, {"member": "1 Ag layer", "note": "Its own record lists a doubt.", "r²SCAN+rVV10": 0.855, "PBEsol": 0.935, "RPBE": 0.519}, {"member": "2 Ag layers", "note": "Its own record lists a doubt. In RPBE its slab has a lower, reconstructed top layer, from which any adsorption energy counts.", "r²SCAN+rVV10": 0.744, "PBEsol": 0.811, "RPBE": 0.391}], "agreement": {"margin": 0.02, "all methods": {"on_each_member's_sign": {"agree": 4, "disagree": 0}, "on_each_pair's_order": {"agree": 5, "disagree": 1}}, "r²SCAN+rVV10 against RPBE": {"on_each_member's_sign": {"agree": 4, "disagree": 0}, "on_each_pair's_order": {"agree": 5, "disagree": 1}, "mean_difference": 0.0895, "mean_absolute_difference_as_percent_of_the_mean_size": 46.9, "mean_absolute_difference_in_changes_between_members_as_percent_of_their_mean_size": 92.3}, "PBEsol against RPBE": {"on_each_member's_sign": {"agree": 4, "disagree": 0}, "on_each_pair's_order": {"agree": 5, "disagree": 0, "too_close_to_tell": 1}, "mean_difference": 0.162, "mean_absolute_difference_as_percent_of_the_mean_size": 47.2, "mean_absolute_difference_in_changes_between_members_as_percent_of_their_mean_size": 96.3}}}]}